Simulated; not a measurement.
{"material": "amorphous Si₀.₆La₀.₄O₁.₈ on Ge", "family": "amorphous insulators on silicon, germanium and other cubic channels", "design": {"channel": "Ge", "host": "Si", "guest": "La", "share": 0.4, "nitrogen": 0}, "what": "one periodic stack of amorphous Si₀.₆La₀.₄O₁.₈ and Ge(001), with two interfaces", "formula": "La18Ge88O97Si27", "method": "A stack is periodic, with two abrupt interfaces on Ge(001), and has no native oxide, interlayer, hydrogen or fixed charge. The insulator has just enough extra anions to take the electrons of the faces' cut bonds. The insulator was melted and quenched between the faces by the learned potential PET-MAD, with every mass set to 25 u, under restraints that keep the channel whole, its back bonds free of anions, the anions apart and the film unpolarised. Then r²SCAN relaxed it for up to about eight steps at one k-point, with the channel's inner planes held, and lined up the two sides by the potentials at their atoms. The insulator's edges are medians over 6 cells of the glass alone, which PET-MAD quenched and r²SCAN relaxed. They are from PBE0 with 1/ε∞ of exact exchange, in one snapshot of PET-MAD's zero-point and 300 K vibrations. The channel's edges are HSE06's at r²SCAN's lattice, with the valence edge raised as spin–orbit coupling raises r²SCAN's. The code is our DFT code, but for the channel's lattice and spin–orbit shift and the glass's ε∞, which are VASP's.", "check_against_measurements": {"summary": "This method failed its check, against internal photoemission from one group on 12 channels and photoemission from seven groups on silicon. Between channels, a change in the insulator's conduction edge over the channel's valence edge was 0.68 eV off (root mean square), where 0.5 was allowed and predicting no change gives 0.70. A change of insulator was 0.69 eV off for electrons, against 0.64, and 0.87 for holes, against 0.92. Without silica, both were about twice as far off as predicting no change. Against internal photoemission, the conduction edges of insulators other than silica lay 0.5 eV too low on silicon, on average, and 0.5 eV too high on germanium. Barriers for holes were 0.7 eV too high on average, and Al₂O₃'s and HfO₂'s on silicon 0.9 to 2.3 eV too high. Nine of the alloy channels weren't compared, SiGe among them. The channel's gap, which the barrier for electrons subtracts, is unchecked, as are the density, the permittivity and the bonds.", "properties": {}}, "caveats": ["The potential feels no long-range field, and it sets where the ions near the interface end up, and so the interface's dipole. Melting eight pairs again in r²SCAN moved their mean barriers by up to 0.7 eV, and the standard errors leave that out.", "A stack has a gap if r²SCAN gives it over 0.3 eV at its one k-point. The others are averaged in, and the mean is unsound if they are the majority.", "By our own rule, a cell is partly crystallised if its cations' strongest Bragg peak is over half a perfect crystal's. Glassy ones have 0.15 to 0.4 of it, and some lie between.", "The hybrid's gaps of these glasses can miss those of real films by about 2 eV either way. Silica's is 9.9 eV against a measured 8.9 (Afanas'ev and Stesmans, 2000)."], "this_stack": {"electron_barrier_ev": 3.487, "hole_barrier_ev": 3.249, "r2scan_gap_at_one_k_point_ev": 0.915}, "mean_of_all_stacks": {"electron_barrier_ev": 3.525, "hole_barrier_ev": 3.211, "percent_with_a_gap": 100.0}, "partly_crystallised": false, "strongest_bragg_peak_of_the_cations": 0.174, "mean_atom_of_the_channel_faces": {"bonds_to_insulator_anions": 2.062, "bonds_to_insulator_cations": 0.0, "bonds_along_the_face": 0.0, "share_with_under_four_bonds": 0.0}, "largest_force_left_ev_angstrom": 0.151, "quench_ps": 13.8, "structure_from_learned_potential": {"lattice_angstrom": [[11.361, 0.0, 0.0], [0.0, 11.361, 0.0], [0.0, 0.0, 32.647]], "sites_fractional": [["Ge", 0.0642, 0.0423, 0.4332], ["Ge", 0.2648, 0.2454, 0.4257], ["Ge", 0.0174, 0.4966, 0.4461], ["Ge", 0.2852, 0.7542, 0.4351], ["Ge", 0.4811, 0.9698, 0.4317], ["Ge", 0.7996, 0.2947, 0.4373], ["Ge", 0.4613, 0.459, 0.434], ["Ge", 0.7678, 0.7338, 0.4358], ["Ge", 0.1323, 0.3826, 0.3929], ["Ge", 0.3882, 0.1166, 0.3868], ["Ge", 0.1427, 0.8755, 0.3931], ["Ge", 0.3836, 0.6184, 0.3893], ["Ge", 0.6343, 0.3795, 0.3952], ["Ge", 0.8937, 0.1347, 0.3957], ["Ge", 0.6383, 0.8687, 0.3944], ["Ge", 0.9003, 0.6207, 0.3939], ["Ge", 0.0055, 0.2578, 0.3486], ["Ge", 0.2543, 0.9997, 0.3463], ["Ge", 0.0083, 0.7557, 0.3498], ["Ge", 0.251, 0.5034, 0.3474], ["Ge", 0.5118, 0.2536, 0.3487], ["Ge", 0.7575, 0.0057, 0.3518], ["Ge", 0.5089, 0.751, 0.3486], ["Ge", 0.7567, 0.5057, 0.3502], ["Ge", 0.125, 0.125, 0.3045], ["Ge", 0.375, 0.375, 0.3045], ["Ge", 0.125, 0.625, 0.3045], ["Ge", 0.375, 0.875, 0.3045], ["Ge", 0.625, 0.125, 0.3045], ["Ge", 0.875, 0.375, 0.3045], ["Ge", 0.625, 0.625, 0.3045], ["Ge", 0.875, 0.875, 0.3045], ["Ge", 0.0, 0.0, 0.261], ["Ge", 0.25, 0.25, 0.261], ["Ge", 0.0, 0.5, 0.261], ["Ge", 0.25, 0.75, 0.261], ["Ge", 0.5, 0.0, 0.261], ["Ge", 0.75, 0.25, 0.261], ["Ge", 0.5, 0.5, 0.261], ["Ge", 0.75, 0.75, 0.261], ["Ge", 0.125, 0.375, 0.2175], ["Ge", 0.375, 0.125, 0.2175], ["Ge", 0.125, 0.875, 0.2175], ["Ge", 0.375, 0.625, 0.2175], ["Ge", 0.625, 0.375, 0.2175], ["Ge", 0.875, 0.125, 0.2175], ["Ge", 0.625, 0.875, 0.2175], ["Ge", 0.875, 0.625, 0.2175], ["Ge", 0.0, 0.25, 0.174], ["Ge", 0.25, 0.0, 0.174], ["Ge", 0.0, 0.75, 0.174], ["Ge", 0.25, 0.5, 0.174], ["Ge", 0.5, 0.25, 0.174], ["Ge", 0.75, 0.0, 0.174], ["Ge", 0.5, 0.75, 0.174], ["Ge", 0.75, 0.5, 0.174], ["Ge", 0.125, 0.125, 0.1305], ["Ge", 0.375, 0.375, 0.1305], ["Ge", 0.125, 0.625, 0.1305], ["Ge", 0.375, 0.875, 0.1305], ["Ge", 0.625, 0.125, 0.1305], ["Ge", 0.875, 0.375, 0.1305], ["Ge", 0.625, 0.625, 0.1305], ["Ge", 0.875, 0.875, 0.1305], ["Ge", 0.9986, 0.003, 0.087], ["Ge", 0.2491, 0.2515, 0.0842], ["Ge", 0.0011, 0.5045, 0.0858], ["Ge", 0.2423, 0.7565, 0.0892], ["Ge", 0.5012, 0.9968, 0.0869], ["Ge", 0.7386, 0.2613, 0.0899], ["Ge", 0.4937, 0.5054, 0.0858], ["Ge", 0.7481, 0.7567, 0.0838], ["Ge", 0.1228, 0.3819, 0.0397], ["Ge", 0.3724, 0.1137, 0.0435], ["Ge", 0.1, 0.8531, 0.0452], ["Ge", 0.3685, 0.6402, 0.0452], ["Ge", 0.6156, 0.3766, 0.0433], ["Ge", 0.871, 0.1459, 0.0502], ["Ge", 0.6224, 0.8827, 0.0375], ["Ge", 0.8851, 0.6394, 0.0417], ["Ge", 0.9549, 0.2931, 0.0021], ["Ge", 0.238, 0.9735, 0.0076], ["Ge", 0.004, 0.711, 0.9792], ["Ge", 0.2369, 0.5304, 0.9997], ["Ge", 0.519, 0.2183, 0.0017], ["Ge", 0.7468, 0.0373, 0.0042], ["Ge", 0.4557, 0.7867, 0.9979], ["Ge", 0.7552, 0.503, 0.0069], ["O", 0.3387, 0.8795, 0.979], ["O", 0.0775, 0.5484, 0.4937], ["O", 0.2505, 0.0932, 0.8676], ["O", 0.8755, 0.1442, 0.5404], ["O", 0.856, 0.0125, 0.6097], ["O", 0.6867, 0.6154, 0.457], ["La", 0.291, 0.6749, 0.8983], ["La", 0.2119, 0.3792, 0.7105], ["Si", 0.3449, 0.9853, 0.8611], ["O", 0.6671, 0.577, 0.9706], ["O", 0.3696, 0.9583, 0.7064], ["O", 0.7232, 0.8605, 0.7471], ["O", 0.2052, 0.0748, 0.66], ["Si", 0.2771, 0.7755, 0.5826], ["O", 0.5242, 0.4089, 0.9231], ["O", 0.9912, 0.0356, 0.9077], ["O", 0.2623, 0.7194, 0.628], ["La", 0.1711, 0.5665, 0.8041], ["O", 0.3259, 0.4876, 0.9563], ["La", 0.4796, 0.5675, 0.7849], ["O", 0.658, 0.0758, 0.7379], ["O", 0.5856, 0.4852, 0.7233], ["La", 0.1445, 0.2104, 0.9094], ["O", 0.7314, 0.2428, 0.484], ["O", 0.6085, 0.1882, 0.8605], ["Si", 0.9669, 0.0458, 0.8021], ["O", 0.1313, 0.0492, 0.9731], ["O", 0.9949, 0.314, 0.8727], ["Si", 0.0803, 0.8247, 0.7801], ["O", 0.0286, 0.2717, 0.6874], ["O", 0.5954, 0.286, 0.6579], ["O", 0.6585, 0.5024, 0.6452], ["O", 0.3663, 0.0036, 0.8114], ["O", 0.8707, 0.9939, 0.9716], ["O", 0.1588, 0.4998, 0.6484], ["O", 0.8811, 0.0352, 0.7616], ["La", 0.8215, 0.8055, 0.6244], ["O", 0.4741, 0.7421, 0.7527], ["La", 0.5566, 0.3357, 0.5371], ["O", 0.5694, 0.4205, 0.8452], ["O", 0.4635, 0.6164, 0.6674], ["O", 0.8826, 0.7484, 0.705], ["Si", 0.8952, 0.9163, 0.4949], ["O", 0.9553, 0.6402, 0.6291], ["Si", 0.7725, 0.9935, 0.7325], ["O", 0.3052, 0.5479, 0.7446], ["Si", 0.5889, 0.5692, 0.6831], ["O", 0.9181, 0.9145, 0.5443], ["O", 0.577, 0.7213, 0.5157], ["O", 0.8895, 0.111, 0.8362], ["Si", 0.4548, 0.2786, 0.6444], ["O", 0.4985, 0.5106, 0.4836], ["O", 0.0159, 0.87, 0.6549], ["O", 0.4149, 0.1426, 0.6545], ["O", 0.3696, 0.3389, 0.4528], ["O", 0.0606, 0.8787, 0.7337], ["Si", 0.5183, 0.0459, 0.5247], ["O", 0.7209, 0.2995, 0.8015], ["O", 0.9051, 0.3919, 0.4596], ["La", 0.5096, 0.9359, 0.7669], ["La", 0.2657, 0.1019, 0.587], ["O", 0.4693, 0.0177, 0.8849], ["La", 0.9428, 0.5169, 0.8917], ["O", 0.8188, 0.9822, 0.6869], ["O", 0.6908, 0.3311, 0.5868], ["O", 0.6198, 0.9659, 0.8255], ["La", 0.8272, 0.1952, 0.9], ["O", 0.0348, 0.8477, 0.9515], ["O", 0.4162, 0.1344, 0.5379], ["Si", 0.3899, 0.3726, 0.9336], ["Si", 0.5421, 0.7853, 0.5588], ["O", 0.971, 0.4915, 0.6925], ["Si", 0.0434, 0.5779, 0.6598], ["La", 0.3209, 0.7339, 0.7047], ["Si", 0.2007, 0.5999, 0.5165], ["O", 0.6454, 0.7788, 0.5921], ["O", 0.3042, 0.3361, 0.8973], ["O", 0.9135, 0.6638, 0.9386], ["La", 0.9442, 0.3069, 0.7992], ["O", 0.3802, 0.8675, 0.4534], ["O", 0.0734, 0.1337, 0.7899], ["Si", 0.6966, 0.3682, 0.6328], ["O", 0.7743, 0.6464, 0.7703], ["La", 0.9942, 0.0748, 0.6613], ["Si", 0.9173, 0.3588, 0.6915], ["Si", 0.7618, 0.1274, 0.5116], ["Si", 0.5969, 0.2891, 0.8253], ["Si", 0.8804, 0.6414, 0.805], ["O", 0.1866, 0.7099, 0.5499], ["O", 0.4145, 0.7269, 0.572], ["O", 0.4942, 0.2711, 0.7911], ["O", 0.6748, 0.6834, 0.6949], ["Si", 0.9323, 0.042, 0.5697], ["O", 0.0233, 0.9166, 0.8131], ["O", 0.3025, 0.1784, 0.7264], ["O", 0.2702, 0.9151, 0.5798], ["O", 0.5137, 0.9214, 0.547], ["O", 0.6457, 0.1411, 0.9786], ["O", 0.1539, 0.3629, 0.7812], ["Si", 0.7616, 0.731, 0.7303], ["O", 0.0184, 0.9661, 0.4775], ["O", 0.8579, 0.4068, 0.9814], ["La", 0.6433, 0.2829, 0.734], ["O", 0.4314, 0.3153, 0.5973], ["O", 0.8461, 0.6944, 0.8487], ["Si", 0.6219, 0.6734, 0.9375], ["O", 0.7117, 0.0194, 0.8972], ["O", 0.6967, 0.7898, 0.934], ["O", 0.2694, 0.5002, 0.5421], ["O", 0.0584, 0.0873, 0.5857], ["O", 0.9784, 0.2301, 0.9542], ["O", 0.209, 0.7726, 0.7816], ["O", 0.4076, 0.2633, 0.9659], ["O", 0.142, 0.6306, 0.9713], ["O", 0.6641, 0.5061, 0.5329], ["Si", 0.6199, 0.4579, 0.8906], ["O", 0.8534, 0.7913, 0.4773], ["O", 0.2692, 0.6609, 0.4775], ["La", 0.2741, 0.1911, 0.7994], ["O", 0.3497, 0.5924, 0.8369], ["O", 0.5353, 0.0412, 0.4753], ["Si", 0.6129, 0.592, 0.4993], ["O", 0.6423, 0.1136, 0.5386], ["O", 0.3, 0.8589, 0.8753], ["O", 0.8468, 0.3328, 0.7333], ["O", 0.7897, 0.0109, 0.4841], ["O", 0.0975, 0.6786, 0.6938], ["O", 0.7492, 0.4035, 0.8954], ["Si", 0.601, 0.0396, 0.8664], ["La", 0.8438, 0.8526, 0.8952], ["O", 0.6127, 0.6018, 0.8936], ["O", 0.4851, 0.7102, 0.9504], ["O", 0.3783, 0.3724, 0.6698], ["La", 0.336, 0.5253, 0.6107], ["O", 0.9932, 0.7089, 0.784], ["O", 0.8218, 0.3354, 0.6547], ["Si", 0.0093, 0.9893, 0.9539], ["Si", 0.0155, 0.7969, 0.696], ["Si", 0.3204, 0.0824, 0.6893], ["O", 0.1687, 0.1464, 0.4544], ["O", 0.1197, 0.5984, 0.873], ["O", 0.9314, 0.511, 0.8134]]}, "structure_after_r2scan": {"lattice_angstrom": [[11.361, 0.0, 0.0], [0.0, 11.361, 0.0], [0.0, 0.0, 32.647]], "sites_fractional": [["Ge", 0.0555, 0.0422, 0.4322], ["Ge", 0.2602, 0.2409, 0.4238], ["Ge", 0.0076, 0.4878, 0.4429], ["Ge", 0.2774, 0.7526, 0.4334], ["Ge", 0.474, 0.9657, 0.4296], ["Ge", 0.788, 0.2898, 0.4355], ["Ge", 0.4559, 0.4565, 0.4307], ["Ge", 0.7592, 0.7282, 0.4354], ["Ge", 0.1282, 0.3784, 0.3916], ["Ge", 0.3835, 0.1124, 0.3851], ["Ge", 0.1347, 0.8745, 0.3934], ["Ge", 0.376, 0.617, 0.3881], ["Ge", 0.629, 0.3776, 0.3936], ["Ge", 0.8869, 0.1334, 0.3949], ["Ge", 0.633, 0.8645, 0.3946], ["Ge", 0.8934, 0.6191, 0.3934], ["Ge", 0.0016, 0.2543, 0.3477], ["Ge", 0.249, 0.9949, 0.3455], ["Ge", 0.0044, 0.7534, 0.349], ["Ge", 0.2471, 0.5001, 0.3461], ["Ge", 0.5082, 0.2507, 0.3476], ["Ge", 0.7542, 0.0018, 0.3512], ["Ge", 0.5055, 0.7479, 0.348], ["Ge", 0.7538, 0.5034, 0.3492], ["Ge", 0.125, 0.125, 0.3045], ["Ge", 0.375, 0.375, 0.3045], ["Ge", 0.125, 0.625, 0.3045], ["Ge", 0.375, 0.875, 0.3045], ["Ge", 0.625, 0.125, 0.3045], ["Ge", 0.875, 0.375, 0.3045], ["Ge", 0.625, 0.625, 0.3045], ["Ge", 0.875, 0.875, 0.3045], ["Ge", 0.0, 0.0, 0.261], ["Ge", 0.25, 0.25, 0.261], ["Ge", 0.0, 0.5, 0.261], ["Ge", 0.25, 0.75, 0.261], ["Ge", 0.5, 0.0, 0.261], ["Ge", 0.75, 0.25, 0.261], ["Ge", 0.5, 0.5, 0.261], ["Ge", 0.75, 0.75, 0.261], ["Ge", 0.125, 0.375, 0.2175], ["Ge", 0.375, 0.125, 0.2175], ["Ge", 0.125, 0.875, 0.2175], ["Ge", 0.375, 0.625, 0.2175], ["Ge", 0.625, 0.375, 0.2175], ["Ge", 0.875, 0.125, 0.2175], ["Ge", 0.625, 0.875, 0.2175], ["Ge", 0.875, 0.625, 0.2175], ["Ge", 0.0, 0.25, 0.174], ["Ge", 0.25, 0.0, 0.174], ["Ge", 0.0, 0.75, 0.174], ["Ge", 0.25, 0.5, 0.174], ["Ge", 0.5, 0.25, 0.174], ["Ge", 0.75, 0.0, 0.174], ["Ge", 0.5, 0.75, 0.174], ["Ge", 0.75, 0.5, 0.174], ["Ge", 0.125, 0.125, 0.1305], ["Ge", 0.375, 0.375, 0.1305], ["Ge", 0.125, 0.625, 0.1305], ["Ge", 0.375, 0.875, 0.1305], ["Ge", 0.625, 0.125, 0.1305], ["Ge", 0.875, 0.375, 0.1305], ["Ge", 0.625, 0.625, 0.1305], ["Ge", 0.875, 0.875, 0.1305], ["Ge", 0.9994, 0.0021, 0.0873], ["Ge", 0.2482, 0.2506, 0.0845], ["Ge", 0.0002, 0.5031, 0.0855], ["Ge", 0.2415, 0.7574, 0.0894], ["Ge", 0.4986, 0.996, 0.087], ["Ge", 0.7385, 0.2607, 0.0903], ["Ge", 0.4934, 0.5047, 0.0862], ["Ge", 0.7471, 0.7562, 0.0839], ["Ge", 0.1174, 0.3751, 0.0388], ["Ge", 0.3647, 0.1081, 0.0436], ["Ge", 0.0928, 0.8474, 0.0454], ["Ge", 0.3638, 0.636, 0.0455], ["Ge", 0.6124, 0.3728, 0.0436], ["Ge", 0.8683, 0.1416, 0.0505], ["Ge", 0.6157, 0.8771, 0.0373], ["Ge", 0.88, 0.6345, 0.0411], ["Ge", 0.9472, 0.2845, 0.0007], ["Ge", 0.2295, 0.9662, 0.0074], ["Ge", 0.9923, 0.6951, 0.9777], ["Ge", 0.2302, 0.527, 0.0009], ["Ge", 0.515, 0.2127, 0.0039], ["Ge", 0.7393, 0.0332, 0.0062], ["Ge", 0.4483, 0.7794, 0.9971], ["Ge", 0.7496, 0.4966, 0.0065], ["O", 0.3333, 0.875, 0.9795], ["O", 0.0722, 0.5349, 0.4898], ["O", 0.2346, 0.0803, 0.8642], ["O", 0.8528, 0.1434, 0.5392], ["O", 0.8324, 0.0075, 0.6077], ["O", 0.6864, 0.6094, 0.4597], ["La", 0.272, 0.6571, 0.8952], ["La", 0.1867, 0.3659, 0.707], ["Si", 0.3252, 0.9688, 0.858], ["O", 0.6563, 0.5642, 0.9701], ["O", 0.3493, 0.9435, 0.7031], ["O", 0.7024, 0.8429, 0.7441], ["O", 0.1825, 0.0563, 0.657], ["Si", 0.2558, 0.7642, 0.5799], ["O", 0.5026, 0.3941, 0.9197], ["O", 0.9714, 0.0181, 0.9078], ["O", 0.2442, 0.7104, 0.6257], ["La", 0.1474, 0.5497, 0.8013], ["O", 0.3238, 0.4844, 0.9592], ["La", 0.4563, 0.5485, 0.7815], ["O", 0.6337, 0.0579, 0.7333], ["O", 0.5577, 0.4655, 0.7204], ["La", 0.1227, 0.1923, 0.9062], ["O", 0.7144, 0.2421, 0.4817], ["O", 0.5862, 0.1746, 0.8587], ["Si", 0.9425, 0.0266, 0.7989], ["O", 0.1194, 0.0344, 0.9712], ["O", 0.9711, 0.297, 0.8701], ["Si", 0.0539, 0.8057, 0.7752], ["O", 0.0039, 0.2572, 0.6856], ["O", 0.5699, 0.2701, 0.6547], ["O", 0.6353, 0.4852, 0.6432], ["O", 0.3453, 0.9841, 0.8082], ["O", 0.8597, 0.9823, 0.974], ["O", 0.1336, 0.4845, 0.6431], ["O", 0.8549, 0.0221, 0.7589], ["La", 0.8027, 0.7947, 0.6178], ["O", 0.45, 0.7243, 0.7504], ["La", 0.5313, 0.3348, 0.5342], ["O", 0.5548, 0.4078, 0.8426], ["O", 0.4382, 0.5984, 0.6644], ["O", 0.8571, 0.7288, 0.7002], ["Si", 0.8816, 0.9197, 0.4928], ["O", 0.9321, 0.6268, 0.6236], ["Si", 0.7494, 0.976, 0.729], ["O", 0.2796, 0.5309, 0.7418], ["Si", 0.5634, 0.5512, 0.6804], ["O", 0.8988, 0.9147, 0.5422], ["O", 0.555, 0.7243, 0.5107], ["O", 0.8696, 0.0877, 0.8351], ["Si", 0.43, 0.2654, 0.6408], ["O", 0.4891, 0.5094, 0.4799], ["O", 0.992, 0.854, 0.6504], ["O", 0.3893, 0.1288, 0.6495], ["O", 0.3664, 0.3354, 0.45], ["O", 0.0331, 0.8611, 0.7292], ["Si", 0.4972, 0.0449, 0.522], ["O", 0.7013, 0.2802, 0.7991], ["O", 0.8954, 0.385, 0.4571], ["La", 0.4898, 0.918, 0.7637], ["La", 0.2425, 0.0884, 0.5838], ["O", 0.4505, 0.9988, 0.8816], ["La", 0.921, 0.5005, 0.8887], ["O", 0.7984, 0.964, 0.684], ["O", 0.6667, 0.3194, 0.5834], ["O", 0.6011, 0.9551, 0.8217], ["La", 0.806, 0.1798, 0.8984], ["O", 0.0173, 0.8328, 0.9513], ["O", 0.3935, 0.132, 0.5345], ["Si", 0.3735, 0.363, 0.9368], ["Si", 0.519, 0.7836, 0.5547], ["O", 0.9441, 0.4769, 0.6868], ["Si", 0.018, 0.5626, 0.6545], ["La", 0.2966, 0.7197, 0.7019], ["Si", 0.1935, 0.5879, 0.513], ["O", 0.6231, 0.7759, 0.5874], ["O", 0.2749, 0.325, 0.905], ["O", 0.9057, 0.6404, 0.938], ["La", 0.9223, 0.2883, 0.796], ["O", 0.3712, 0.8664, 0.4514], ["O", 0.0503, 0.1128, 0.7867], ["Si", 0.6721, 0.3515, 0.6299], ["O", 0.7507, 0.6283, 0.7669], ["La", 0.9721, 0.0594, 0.66], ["Si", 0.8919, 0.3442, 0.6882], ["Si", 0.7413, 0.1262, 0.5095], ["Si", 0.5773, 0.2744, 0.8228], ["Si", 0.8569, 0.624, 0.8014], ["O", 0.1688, 0.6878, 0.5489], ["O", 0.394, 0.7216, 0.5684], ["O", 0.4732, 0.2589, 0.789], ["O", 0.6466, 0.6655, 0.693], ["Si", 0.9089, 0.041, 0.5685], ["O", 0.9956, 0.8953, 0.8089], ["O", 0.281, 0.1637, 0.7222], ["O", 0.2408, 0.9018, 0.5744], ["O", 0.4884, 0.92, 0.5438], ["O", 0.6411, 0.1369, 0.9794], ["O", 0.1314, 0.3448, 0.7786], ["Si", 0.738, 0.713, 0.7266], ["O", 0.0058, 0.972, 0.4771], ["O", 0.8527, 0.4002, 0.9813], ["La", 0.6231, 0.2659, 0.7309], ["O", 0.4099, 0.3077, 0.594], ["O", 0.8255, 0.6806, 0.845], ["Si", 0.6121, 0.6601, 0.9365], ["O", 0.6911, 0.0043, 0.8946], ["O", 0.6925, 0.7726, 0.9317], ["O", 0.2703, 0.4889, 0.5361], ["O", 0.0354, 0.0846, 0.5844], ["O", 0.9622, 0.2174, 0.9532], ["O", 0.1834, 0.7559, 0.7771], ["O", 0.401, 0.2583, 0.9696], ["O", 0.1365, 0.6249, 0.9717], ["O", 0.633, 0.5123, 0.5362], ["Si", 0.6012, 0.4428, 0.8888], ["O", 0.8469, 0.7934, 0.4746], ["O", 0.2583, 0.6603, 0.4757], ["La", 0.2507, 0.1702, 0.7942], ["O", 0.3272, 0.5733, 0.8343], ["O", 0.5193, 0.0437, 0.4728], ["Si", 0.5968, 0.5926, 0.4988], ["O", 0.6215, 0.1108, 0.5361], ["O", 0.2777, 0.8441, 0.8733], ["O", 0.8234, 0.3223, 0.7308], ["O", 0.7741, 0.0116, 0.4813], ["O", 0.0725, 0.662, 0.6889], ["O", 0.729, 0.3856, 0.895], ["Si", 0.5812, 0.0254, 0.8632], ["La", 0.8297, 0.8423, 0.8907], ["O", 0.5978, 0.5865, 0.8932], ["O", 0.4777, 0.7036, 0.9498], ["O", 0.3514, 0.3571, 0.6662], ["La", 0.3125, 0.5146, 0.6076], ["O", 0.969, 0.6886, 0.7792], ["O", 0.7956, 0.3145, 0.6523], ["Si", 0.9942, 0.9745, 0.954], ["Si", 0.9891, 0.7792, 0.6911], ["Si", 0.2988, 0.0665, 0.6854], ["O", 0.1614, 0.1452, 0.4526], ["O", 0.1001, 0.5817, 0.871], ["O", 0.908, 0.4937, 0.8107]]}, "definitions": "The barrier for holes is the channel's valence edge less the insulator's, and that for electrons is the insulator's conduction edge less the channel's. By our own rule, the glass's valence edge passes over one filled level for every 20 anions, which in oxides usually puts it 0.2 to 0.7 eV under the highest, and with nitrogen can put it further. Its conduction edge passes over up to as many empty levels that are spread over fewer than ten atoms.", "run_times": ["r²SCAN and HSE06 on the channel's crystal in our DFT code (8 atoms): 44 s on 16 vCPUs (Intel Xeon).", "melt, quench and vibrations of the glass with PET-MAD, 6 runs (112 atoms): 1,949 to 2,708 s each on 4 vCPUs (AMD EPYC).", "r²SCAN relaxation of the glass in our DFT code, 6 runs (112 atoms): 209 to 543 s each on 16 vCPUs (AMD EPYC).", "levels of the glass in our DFT code, once with HSE06 and twice with dielectric-dependent PBE0, 6 runs (112 atoms): 307 to 638 s each on 16 vCPUs (AMD EPYC).", "melt and quench of the insulator on the channel with PET-MAD, 10 runs (230 atoms): 713 to 1,397 s each on 16 vCPUs (AMD EPYC).", "r²SCAN relaxation of the stack in our DFT code, 10 runs (230 atoms): 295 to 746 s each on 16 vCPUs (AMD EPYC, Intel Xeon)."]}